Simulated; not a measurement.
{"formula": "Nb4Co5Sb5", "space_group": "I-4", "property": "refractive index and optical absorption", "method": {"name": "r²SCAN by independent particles, moved to HSE06's gap, without excitons, local fields, phonons or spin–orbit coupling", "program": "dft", "known_error": "In our tests on 54 crystals with direct gaps over 1.2 eV, it missed the refractive index measured below the gap by 3% on average, while Abbe numbers were about a quarter too high, and absorption near the edge was often only half the measured."}, "notes": ["If p, d or f levels of Sb form a band edge, spin–orbit coupling mixes them, which can brighten a weak or forbidden transition, though not one that parity forbids.", "The onsets share the error of HSE06's gap. In our tests on eight compounds of Cr, Fe, Co or Ni without moments, HSE06's gap was always wider than the measured one, by 0.5 to 2.3 eV, about as much as it lay above plain r²SCAN's.", "Coordinates of k are in the reciprocal axes of the conventional cell."], "caution": "Some of these results are doubtful; see the notes after them.", "structure": {"cell": {"a": 9.275, "c": 5.918}, "sites": [["Nb", "8g", 0.0964, 0.199, 0.2553], ["Co", "2a", 0, 0, 0], ["Co", "8g", 0.1075, 0.7132, 0.4776], ["Sb", "2c", 0, 0.5, 0.25], ["Sb", "8g", 0.0913, 0.218, 0.7562]], "relaxed_in": "r²SCAN", "starting_structure": "a calculated one from the Open Quantum Materials Database"}, "values": {"refractive_index_at_long_wavelengths": 4.22, "electronic_permittivity": 17.8, "refractive_index_at_589_nm": 5.99, "refractive_index_at_589_nm_by_polarisation": {"across c": 6.02, "along c": 5.93}, "birefringence_at_long_wavelengths": 0.015, "birefringence_at_589_nm": 0.094, "abbe_number": null, "onset_of_direct_absorption_at_1_per_μm_eV": 1.86, "onset_above_band_gap_eV": 0.37, "onset_of_direct_absorption_at_10_per_μm_eV": 2.06, "direct_absorption_at_589_nm_per_μm": 12, "efficiency_of_an_ideal_solar_cell_0.5_μm_thick_by_direct_absorption_percent": 19.7}, "ground_state": {"method": "r²SCAN", "program": "dft", "energy_above_hull_meV_per_atom": 0, "magnetic_order": "none"}, "notes_on_the_results": {"notes": ["Every transition is moved up by 0.44 eV, which makes the least direct gap 1.80 eV, as in HSE06. The band gap in HSE06 is 1.48 eV, and without phonons nothing is absorbed between the two.", "The transition across r²SCAN's least direct gap, at a point near k = (0, 0, 0.67), is forbidden or nearly so: its Kane energy 2|p|²/m is under 0.01 eV. The first transition at that point whose mean Kane energy is 1 eV or more lies 0.81 eV higher.", "The polarisations' onsets lie close together: their spread, from where one reaches 1 per μm to where all do, is 0.05 eV.", "Up to 9 eV, the mean ε₂, smoothed, has a peak of 32 at 2.7 eV.", "Light of 589 nm lies above the direct gap, so the index there is the real part of a complex one, which we haven't tested and which can change fast with the wavelength. The mean index rises by 0.5720 from 656 to 486 nm, for an Abbe number of 8.8, which doesn't count, since the crystal absorbs at or near those wavelengths.", "Sunlight (AM1.5G) offers 29.5 mA/cm² above the band gap of 1.48 eV, of which a film 500 nm thick on a mirror, with no reflection at its front, absorbs 18.2 by direct transitions. With only the radiative loss of a perfect absorber with that gap, a film's efficiency would be 19.7%. With so indirect a gap a real film also absorbs with a phonon's help, as silicon does, and could be far more efficient.", "The remaining notes are on the crystal's structure and ground state.", "Without spin–orbit coupling, a narrow gap in r²SCAN of a compound of Sb, Te, Hg or Tl can be too wide as well as too narrow."]}, "run_times": {"this_property": ["HSE06 single point with band energies (14 atoms, 81 k-points, bands at 4 k-points): 89 s on 16 vCPUs (AMD EPYC).", "r²SCAN single point with independent-particle optics, 2 runs (14 atoms, 81 k-points): 51 s (1 k-point for the optics, 65 empty bands) and 17 min (96 empty bands) on 4 vCPUs (AMD EPYC).", "Together these used 94 vCPU-minutes."]}}